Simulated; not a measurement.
{"formula": "Na2SeO4", "space_group": "Fddd", "property": "electric field gradients and quadrupole couplings", "method": {"name": "r²SCAN", "program": "dft", "known_error": "In our tests on 74 crystals, 83 quadrupole couplings of various elements lay typically 10% from the measured ones, and within 25% four times in five, though small ones can be far off."}, "notes": ["The gradients are for atoms at rest. Vzz is the tensor's principal value of largest size. A coupling is the size of eQVzz/h, for the isotope's tabulated quadrupole moment Q (Stone, IAEA, INDC(NDS)-0833, 2021).", "The remaining notes are on the crystal's structure and ground state.", "The gap in r²SCAN is typically 20 to 30% too narrow, by our tests."], "caution": "The crystal's structure or ground state is in some doubt; see the notes after the results.", "values": {"sites": {"Na": {"Vzz_1e21_V_per_m2": -1.32, "asymmetry": 0.57, "Vzz_axis": "along c", "isotope": "23Na", "quadrupole_coupling_size_MHz": 3.32, "highest_NQR_line_MHz": 1.75}, "Se": {"Vzz_1e21_V_per_m2": 1.01, "asymmetry": 0.4}, "O": {"Vzz_1e21_V_per_m2": 16.9, "asymmetry": 0.11, "isotope": "17O", "quadrupole_coupling_size_MHz": 10.5, "highest_NQR_line_MHz": 3.14}}}, "structure": {"origin_choice": 2, "cell": {"a": 6.091, "b": 10.09, "c": 12.549}, "sites": [["Na", "16f", 0.125, 0.4403, 0.125], ["Se", "8a", 0.125, 0.125, 0.125], ["O", "32h", 0.03, 0.2763, 0.4477]], "relaxed_in": "r²SCAN", "starting_structure": "a measured one from the Crystallography Open Database"}, "ground_state": {"method": "r²SCAN", "program": "dft", "energy_above_hull_meV_per_atom": 0, "magnetic_order": "none"}, "notes_on_the_results": {"notes": ["The remaining notes are on the crystal's structure and ground state.", "Learned potentials relaxed some other structures of this formula and put them higher, and DFT didn't calculate them, so one may still be lower."]}, "run_times": {"this_property": ["r²SCAN single point with electric field gradients (14 atoms, 180 k-points): 11 s on 4 vCPUs (AMD EPYC)."]}}